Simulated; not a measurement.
{"formula": "CuZnGaSe3", "space_group": "Cm", "property": "point defect", "of": {"defect": "Cr on Zn's site"}, "method": {"name": "r²SCAN supercell at one k-point, searched from several starting structures in PBEsol, corrected for its size, and set against HSE06's band edges", "program": "VASP 6.6.1, with our DFT code for the band edges and the permittivity, and pydefect 0.10.1 for the correction", "known_error": "Twenty-nine levels of Ti to Cu, nearly all in tetrahedral semiconductors, were 0.2 eV from measured ones on average, but both in gaps of over 3.5 eV were 0.8 too high; formation energies were 0.5 eV off for Schottky and Frenkel pairs, nearly all in halides, and a like calculation of neutral oxygen vacancies was 0.8 eV off."}, "notes": ["Charges from +4 to −4 were calculated, in a supercell of 48 atoms whose images lie 9.7 Å apart. There, at one mean-value k-point, away from Γ, VASP relaxed 51 defect structures with PBEsol, and then, with r²SCAN, the best at each charge that the defect held. A relaxation stops, often at its first step in the second functional, once it is predicted to gain under 4 meV more in the first or 8 meV in the second, and that gain is counted. One that runs out of steps may have up to 50 meV left. The size correction (after Kumagai and Oba) uses a static permittivity of 10.3 to 10.9 by axis, from our DFT code's perturbation theory with r²SCAN. That functional gives this crystal a direct gap of only 0.43 eV, so the permittivity is a rough one, from a coarse k-mesh that avoids the points of high symmetry.", "Where Cr has a partly filled d or f shell, its levels are less sure, since r²SCAN misplaces such a shell.", "The remaining notes are on the crystal's structure and ground state.", "r²SCAN puts Cu's and Ag's filled d levels too high, so such a compound's gap is typically 0.6 to 1.1 eV too narrow, and can close."], "caution": "Some of these results are doubtful; see the notes after them.", "values": {"host_band_gap_eV": 1.19, "stable_charges": [1, 0, -1], "transition_levels": [{"charges": "+1/0", "above_valence_band_eV": 0.28, "below_conduction_band_eV": 0.92}, {"charges": "0/-1", "above_valence_band_eV": 1.12, "below_conduction_band_eV": 0.07}], "formation_energy_with_fermi_level_at_valence_band_top_eV": {"+2": 1.48, "+1": 0.75, "0": 1.02, "-1": 2.15}, "formation_energy_with_fermi_level_in_mid_gap_eV": 1.02, "growth_for_these_energies": {"favours_the_defect": "most", "chemical_potentials_from_elements_at_0_K_eV": {"Cr": -0.85, "Zn": -0.81}, "in_equilibrium_with": ["the phases into which the crystal would decompose, in its place", "elemental Cu", "solid ZnSe from the Materials Project", "solid CuGaSe₂ from the Materials Project", "solid ZnGa₂Se₄ from the Materials Project", "solid CuGaCr₄Se₈ from the Materials Project"]}, "unpaired_electrons": {"+1": 3, "0": 4, "-1": 5}, "capture_of_a_carrier": {"charge_before": 1, "captures": "electron", "zero_phonon_line_eV": 0.92, "relaxation_energy_eV": 0.12, "mean_phonon_energy_meV": null, "huang_rhys_factor": null, "classical_barrier_to_nonradiative_capture_eV": null, "emission_peak_if_radiative_eV": 0.79, "emission_width_at_300_K_eV": 0.19}}, "structure": {"cell": {"a": 13.153, "b": 3.971, "c": 5.63, "beta": 115.33}, "sites": [["Cu", "2a", 0, 0, 0], ["Zn", "2a", 0.3358, 0, 0.3422], ["Ga", "2a", 0.6635, 0, 0.6838], ["Se", "2a", 0.1636, 0, 0.4212], ["Se", "2a", 0.4996, 0, 0.763], ["Se", "2a", 0.8347, 0, 0.0857]], "relaxed_in": "r²SCAN", "starting_structure": "a calculated one from the Materials Project"}, "ground_state": {"method": "r²SCAN", "program": "our DFT code", "energy_above_hull_meV_per_atom": 15, "magnetic_order": "none"}, "notes_on_the_results": {"notes": ["Aligned by the mean electrostatic potential, HSE06's valence-band top lies 0.56 eV below r²SCAN's, and its conduction-band bottom 0.20 eV above r²SCAN's, whose gap is 0.43 eV with the supercell's settings. Unless it is said below, a deep level stays put while those edges move, so its depth changes by that edge's shift.", "At a charge of +1, with three unpaired electrons and 80% of the atoms' spin on one Cr, it has 4 Se at 2.45 to 2.51 Å, where Zn had 4 Se at 2.43 to 2.49 Å. At a charge of 0, with four unpaired electrons and 92% of the atoms' spin on one Cr, it has 4 Se at 2.47 to 2.57 Å, where Zn had 4 Se at 2.43 to 2.49 Å. At a charge of −1, with five unpaired electrons and 91% of the atoms' spin on one Cr, it has 4 Se at 2.53 Å, where Zn had 4 Se at 2.43 to 2.49 Å.", "These energies put the crystal 15 meV per atom above its competing phases of other formulas, which is within the functional's error, so it is taken as level with them, which narrows the chemical potentials' range or fixes them.", "At a charge of +1 the defect can capture an electron from the conduction-band bottom, which frees 0.92 eV. The atoms then move, by 2.3 amu^½ Å in mass-weighted distance, and give 0.12 eV to phonons, so the emission peaks at 0.79 eV. Of that relaxation, 0.05 eV is the correction for the cell's size, mostly for the ions' polarisation beyond it. The motion and its forces are only those within the cell. They relax too little within the cell for the phonons' energy to be told from noise, but by a classical estimate the band is 0.19 eV wide at half its height at 300 K. As it came, that energy is 21 meV, for a Huang–Rhys factor of 5.9, which is only for information. The two states' parabolas cross 1.3 eV up, which is the classical barrier to capture without light. Any error in HSE06's gap passes into these energies. This isn't the light of a transition within Cr's own d or f shells, which wasn't calculated. With so little relaxation the barrier can't be told from noise either. In our tests in GaN, this method's emission peaks were 0.15 to 0.9 eV too low.", "With the Fermi level at the valence-band top, the formation energy is 5.03 eV at a charge of +4, 5.89 eV at −2, 7.02 eV at −3 and 10.13 eV at −4. By these runs those charges are never stable, and in a larger cell the defect may not keep them.", "At a charge of +2, where it isn't stable, the last carriers may be the band's own, which only so small a cell holds near the defect. The level (+1/0) lies inside r²SCAN's own valence band, and would leave the gap if it moved with that edge to HSE06's. The level (0/−1) lies inside r²SCAN's own conduction band, and would leave the gap if it moved with that edge to HSE06's. The level (0/−1) lies so near the conduction-band bottom that the charge −1 may not be stable. Only the nearest neighbours are listed, so longer bonds may be left out."]}, "run_times": {"this_property": ["Our DFT code, r²SCAN single point (6 atoms, 64 k-points): 9 s on 4 vCPUs (AMD EPYC).", "Our DFT code, HSE06 single point with band energies (6 atoms, 135 k-points, bands at 3 k-points): 2.0 min on 16 vCPUs (AMD EPYC).", "Our DFT code, r²SCAN single point with band energies (6 atoms, 135 k-points, bands at 4 k-points): 13 s on 4 vCPUs (AMD EPYC).", "Our DFT code, r²SCAN DFPT permittivity and Born charges with their ground state (6 atoms, 72 k-points): 1.7 min on 16 vCPUs (AMD EPYC).", "Our DFT code, r²SCAN DFPT Γ-point phonons with their ground state (6 atoms, 72 k-points): 6.8 min on 16 vCPUs (AMD EPYC).", "pydefect, finite-size charge corrections, 54 runs: 2 to 4 s each on 4 vCPUs, summing to 2.1 min.", "Its runs, timed or not, include those on the perfect crystal, and any on an element, but not those behind its hull of competing phases."]}}